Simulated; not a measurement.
{"formula": "Na2CeYF8", "space_group": "I-4m2", "property": "electric field gradients and quadrupole couplings", "method": {"name": "r²SCAN+U (U = 1 eV on Ce)", "program": "dft", "known_error": "In our tests on 74 crystals, none a known magnet or with a U, 83 quadrupole couplings lay typically 10% from the measured ones, but small ones can be far off, and in four salts with nearly degenerate d orbitals Fe's Mössbauer splittings were mostly 1.6 to 3 times too large."}, "notes": ["The gradients are for atoms at rest. Vzz is the tensor's principal value of largest size. A coupling is the size of eQVzz/h, for the isotope's tabulated quadrupole moment Q (Stone, IAEA, INDC(NDS)-0833, 2021). A site's number counts its element's sites in the structure's order.", "Spin–orbit coupling is left out, which can move the gradients at and beside Ce. In our tests it moved some heavy elements' by next to nothing, and Bi's in Bi₂Se₃ by over half.", "The gradients are those of the magnetic state, whose order, uneven filling of the orbitals or slight distortion can give a site a gradient or an asymmetry that the structure's symmetry forbids. Where it makes a site's atoms differ, the largest is given. An NQR line leaves out the hyperfine field of that order, which would split it.", "The remaining notes are on the crystal's structure and ground state.", "In our tests on UO₂, CeO₂ and CeF₃, the gap in r²SCAN+U was about 1 to 3 eV too narrow (against the measured gaps in Chen and Kaltsoyannis, J. Phys. Chem. C 126, 11426, 2022; Lukens et al., Chemical Science, 2023; and Itoh et al., Journal of Luminescence, 2009).", "r²SCAN+U can choose the wrong magnetic order, or give one to a crystal that really has none."], "caution": "The crystal's structure or ground state is in some doubt; see the notes after the results.", "values": {"sites": {"Na1": {"Vzz_1e21_V_per_m2": -0.178, "asymmetry": 0.0, "Vzz_axis": "along c", "isotope": "23Na", "quadrupole_coupling_size_MHz": 0.446, "highest_NQR_line_MHz": 0.223}, "Na2": {"Vzz_1e21_V_per_m2": 0.26, "asymmetry": 0.0, "Vzz_axis": "along c", "isotope": "23Na", "quadrupole_coupling_size_MHz": 0.656, "highest_NQR_line_MHz": 0.328}, "Ce": {"Vzz_1e21_V_per_m2": null}, "Y": {"Vzz_1e21_V_per_m2": -0.36, "asymmetry": 0.0}, "F": {"Vzz_1e21_V_per_m2": 2.01, "asymmetry": 0.52}}}, "structure": {"cell": {"a": 5.507, "c": 10.979}, "sites": [["Na", "2a", 0, 0, 0], ["Na", "2c", 0, 0.5, 0.25], ["Ce", "2b", 0, 0, 0.5], ["Y", "2d", 0, 0.5, 0.75], ["F", "16j", 0.2363, 0.2588, 0.6287]], "relaxed_in": "r²SCAN+U (U = 1 eV on Ce)", "starting_structure": "a calculated one from the Alexandria database"}, "ground_state": {"method": "r²SCAN+U", "program": "dft", "energy_above_hull_meV_per_atom": 27, "magnetic_order": "ferromagnetic", "kind_of_order_is_decided_in_this_method": false}, "notes_on_the_results": {"notes": ["In 10²¹ V/m², Vzz comes out as −2.94 (asymmetry 0.00) at Ce. That isn't given as a value, since the f shell may be partly filled, and this calculation can't be relied on for which of its orbitals are filled.", "The remaining notes are on the crystal's structure and ground state.", "The magnetic order is undecided, since the lowest states are too close to rank with confidence.", "The electrons with a U may settle in several states, and this is the lowest that a search found in this cell."]}, "run_times": {"this_property": ["r²SCAN+U single point with electric field gradients (12 atoms, 256 k-points, spin-polarised): 57 s on 4 vCPUs (Intel Xeon)."]}}